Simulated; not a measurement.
{"property": "hyperfine couplings of a paramagnetic defect, as ESR and ENDOR would see them", "host": "zinc-blende InP", "formula": "InP", "defect": "W on a site of In", "symbol": "W_In", "charge": 0, "spin_S": "1/2", "method": "HSE06 in the plane-wave PAW program VASP 6.6.1 (a patched build), in a supercell at a fixed spin. The starting structure and the spin came from an earlier search over sites, shapes and spins, in r²SCAN and HSE06 in our DFT code.", "no_result": "Its calculation didn't finish. So it has no couplings here, which says nothing of the real defect's.", "run_times": ["an HSE06 relaxation and hyperfine couplings in VASP, with no result as it passed its time limit: 60,004 s on 32 vCPUs (AMD EPYC).", "a rough start in PBEsol or PBEsol+U and an HSE06 relaxation of the other state, in VASP (216 atoms): 14,697 s on 32 vCPUs (Intel Xeon)."]}